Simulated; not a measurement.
{"formula": "Ca2ScSbO6", "space_group": "P2_1/m", "property": "band gap", "method": {"name": "HSE06, without phonons or spin–orbit coupling, but for the values that name the coupling", "program": "dft", "known_error": "In our tests on crystals other than halides to which it gave 4 to 6 eV, HSE06 missed 14 measured band gaps by 0.4 eV on average, nearly always too narrow, and 28 edges of absorption by as much, either way."}, "notes": ["The change that spin–orbit coupling makes to the gap is from HSE06 made self-consistent with it.", "Coordinates of k are in the reciprocal axes of the conventional cell."], "caution": "The crystal's structure or ground state is in some doubt; see the notes after the results.", "structure": {"cell": {"a": 5.497, "b": 7.847, "c": 5.662, "beta": 89.98}, "sites": [["Ca", "2e", 0.0175, 0.25, 0.5605], ["Ca", "2e", 0.4971, 0.25, 0.0439], ["Sc", "2a", 0, 0, 0], ["Sb", "2d", 0.5, 0, 0.5], ["O", "2e", 0.6037, 0.25, 0.4657], ["O", "2e", 0.906, 0.25, 0.9635], ["O", "4f", 0.2123, 0.0514, 0.3081], ["O", "4f", 0.3113, 0.0507, 0.7865]], "relaxed_in": "r²SCAN", "starting_structure": "a calculated one from the Open Quantum Materials Database"}, "values": {"band_gap_eV": 4.71, "gap_type": "indirect", "valence_top_at": "zone-boundary point k = (0, 0, 0.5)", "conduction_bottom_at": "Γ", "least_direct_gap_eV": 4.81, "least_direct_gap_at": "Γ", "band_gap_with_spin_orbit_eV": 4.72, "least_direct_gap_with_spin_orbit_eV": 4.81}, "ground_state": {"method": "r²SCAN", "program": "dft", "energy_above_hull_meV_per_atom": 31, "band_gap_eV": 3.65, "band_gap_with_spin_orbit_eV": 3.66, "magnetic_order": "none"}, "notes_on_the_results": {"notes": ["The remaining notes are on the crystal's structure and ground state.", "The crystal lies 31 meV per atom above another structure of this formula, one from the Materials Project in space group P2_1/c."]}, "run_times": {"this_property": ["HSE06 single point with band energies, 2 runs (20 atoms): 9 s (3×3×3 k-mesh, bands at 1 k-point) and 17 s (24 k-points, bands at 4 k-points) on 16 vCPUs (AMD EPYC).", "HSE06+SOC single point with band energies (20 atoms, 3×3×3 k-mesh, bands at 1 k-point): 57 s on 32 vCPUs (AMD EPYC).", "Together these used 37 vCPU-minutes."]}}